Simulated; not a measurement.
{"material": "amorphous Y₁O₁.₀₉N₀.₂₇ on Si", "family": "amorphous insulators on silicon, germanium and other cubic channels", "design": {"channel": "Si", "host": "Y", "guest": null, "share": 0.2, "nitrogen": 0.2}, "what": "one periodic stack of amorphous Y₁O₁.₀₉N₀.₂₇ and Si(001), with two interfaces", "formula": "Y48N16O64Si88", "method": "A stack is periodic, with two abrupt interfaces on Si(001), and has no native oxide, interlayer or hydrogen. No fixed charge is added. The insulator has just enough extra anions to take the electrons of the faces' cut bonds. The insulator was melted and quenched between the faces by the learned potential PET-MAD, with every mass set to 25 u, under restraints that keep the channel whole, its back bonds free of anions, the anions apart and the film unpolarised. Then r²SCAN relaxed it for up to about eight steps at one k-point, with the channel's inner planes held, and lined up the two sides by the potentials at their atoms. The insulator's edges are medians over 5 cells of the glass alone, which PET-MAD quenched and r²SCAN relaxed. They are from PBE0 with 1/ε∞ of exact exchange, in one snapshot of PET-MAD's zero-point and 300 K vibrations. The channel's edges are HSE06's at r²SCAN's lattice, with the valence edge raised as spin–orbit coupling raises r²SCAN's. The code is our DFT code, but for the channel's lattice and spin–orbit shift and the glass's ε∞, which are VASP's. VASP is version 6.6.1, in our patched build r9 for the channel, and its unpatched build for the permittivity. Stacks and cells of the glass are tested by their structures, with limits of our own, and those that fail are left out of the means. A stack fails if no chain of bonds leads through its insulator, if it holds a molecule of N₂, or if it partly crystallised. A cell of the glass fails for either of the last two reasons, and also counts as partly crystallised if neighbouring cations' bond-order vectors q₆ overlap by over 0.5 on average. One with a bond between two anions is also run in r²SCAN on 2×2×2 k-points, and fails unless it has a gap of at least 0.5 eV there. Any that fail several tests are counted under only one. The method's own check against measurements was made without these tests. In 1 of the 8 stacks that count, the potential bends inside the channel as if that had lost electrons to the film.", "check_against_measurements": {"summary": "This method failed its check, against internal photoemission from one group on 12 channels and photoemission from seven groups on silicon. Between channels, a change in the insulator's conduction edge over the channel's valence edge was 0.68 eV off (root mean square), where 0.5 was allowed and predicting no change gives 0.70. A change of insulator was 0.69 eV off for electrons, against 0.64, and 0.87 for holes, against 0.92. Without silica, both were about twice as far off as predicting no change. Against internal photoemission, the conduction edges of insulators other than silica lay 0.5 eV too low on silicon, on average, and 0.5 eV too high on germanium. Barriers for holes were 0.7 eV too high on average, and Al₂O₃'s and HfO₂'s on silicon 0.9 to 2.3 eV too high. Nine of the alloy channels weren't compared, SiGe among them. The channel's gap, which the barrier for electrons subtracts, is unchecked, as are the density, the permittivity and the bonds.", "properties": {}}, "caveats": ["The potential feels no long-range field, and it sets where the ions near the interface end up, and so the interface's dipole. Melting eight pairs again in r²SCAN moved their mean barriers by up to 0.7 eV, and the standard errors leave that out.", "A stack has a gap if r²SCAN gives it over 0.3 eV at its one k-point. The others are averaged in, and the mean is unsound if they are the majority.", "By our own rule, a cell is partly crystallised if its cations' strongest Bragg peak is over half a perfect crystal's. Glassy ones have 0.15 to 0.4 of it, and some lie between.", "The hybrid's gaps of these glasses can miss those of real films by about 2 eV either way. Silica's is 9.9 eV against a measured 8.9 (Afanas'ev and Stesmans, 2000)."], "against_photoemission": "This very pair wasn't compared. In the check's Y₂O₃ on Si, the insulator's conduction edge over the channel's valence edge is 0.13 eV below the median of 2 series of measurements (whose values span 0.4 eV), and the barrier for holes is 0.14 eV below the median of 2 series of measurements (whose values span 0.8 eV). Nitrogen moves the valence edge, and this design may miss by another amount.", "this_stack": {"electron_barrier_ev": 0.896, "hole_barrier_ev": 1.834, "r2scan_gap_at_one_k_point_ev": 1.078}, "mean_of_all_stacks": {"electron_barrier_ev": 1.19, "hole_barrier_ev": 1.541, "percent_with_a_gap": 87.5}, "stacks_in_the_mean": "8 of 10", "partly_crystallised": false, "strongest_bragg_peak_of_the_cations": 0.373, "mean_atom_of_the_channel_faces": {"bonds_to_insulator_anions": 2.0, "bonds_to_insulator_cations": 0.0, "bonds_along_the_face": 0.0, "share_with_under_four_bonds": 0.0}, "largest_force_left_ev_angstrom": 0.128, "quench_ps": 13.8, "structure_from_learned_potential": {"lattice_angstrom": [[10.88, 0.0, 0.0], [0.0, 10.88, 0.0], [0.0, 0.0, 32.457]], "sites_fractional": [["Si", 0.9774, 0.9822, 0.4159], ["Si", 0.2712, 0.2635, 0.423], ["Si", 0.0231, 0.5259, 0.4191], ["Si", 0.2289, 0.7269, 0.4128], ["Si", 0.521, 0.0232, 0.4323], ["Si", 0.7244, 0.2292, 0.4141], ["Si", 0.4779, 0.4715, 0.4196], ["Si", 0.7703, 0.7618, 0.4178], ["Si", 0.1256, 0.3704, 0.3802], ["Si", 0.3803, 0.1193, 0.382], ["Si", 0.1215, 0.8742, 0.3747], ["Si", 0.3755, 0.6166, 0.3762], ["Si", 0.6155, 0.3701, 0.375], ["Si", 0.8712, 0.1243, 0.3751], ["Si", 0.6151, 0.8754, 0.3828], ["Si", 0.8741, 0.6194, 0.3762], ["Si", 0.0011, 0.25, 0.3359], ["Si", 0.2524, 0.0022, 0.3367], ["Si", 0.9967, 0.7478, 0.334], ["Si", 0.2465, 0.4951, 0.3354], ["Si", 0.4932, 0.2428, 0.3349], ["Si", 0.7437, 0.9939, 0.3363], ["Si", 0.5006, 0.7489, 0.3368], ["Si", 0.746, 0.4964, 0.3352], ["Si", 0.125, 0.125, 0.2933], ["Si", 0.375, 0.375, 0.2933], ["Si", 0.125, 0.625, 0.2933], ["Si", 0.375, 0.875, 0.2933], ["Si", 0.625, 0.125, 0.2933], ["Si", 0.875, 0.375, 0.2933], ["Si", 0.625, 0.625, 0.2933], ["Si", 0.875, 0.875, 0.2933], ["Si", 0.0, 0.0, 0.2514], ["Si", 0.25, 0.25, 0.2514], ["Si", 0.0, 0.5, 0.2514], ["Si", 0.25, 0.75, 0.2514], ["Si", 0.5, 0.0, 0.2514], ["Si", 0.75, 0.25, 0.2514], ["Si", 0.5, 0.5, 0.2514], ["Si", 0.75, 0.75, 0.2514], ["Si", 0.125, 0.375, 0.2095], ["Si", 0.375, 0.125, 0.2095], ["Si", 0.125, 0.875, 0.2095], ["Si", 0.375, 0.625, 0.2095], ["Si", 0.625, 0.375, 0.2095], ["Si", 0.875, 0.125, 0.2095], ["Si", 0.625, 0.875, 0.2095], ["Si", 0.875, 0.625, 0.2095], ["Si", 0.0, 0.25, 0.1676], ["Si", 0.25, 0.0, 0.1676], ["Si", 0.0, 0.75, 0.1676], ["Si", 0.25, 0.5, 0.1676], ["Si", 0.5, 0.25, 0.1676], ["Si", 0.75, 0.0, 0.1676], ["Si", 0.5, 0.75, 0.1676], ["Si", 0.75, 0.5, 0.1676], ["Si", 0.125, 0.125, 0.1257], ["Si", 0.375, 0.375, 0.1257], ["Si", 0.125, 0.625, 0.1257], ["Si", 0.375, 0.875, 0.1257], ["Si", 0.625, 0.125, 0.1257], ["Si", 0.875, 0.375, 0.1257], ["Si", 0.625, 0.625, 0.1257], ["Si", 0.875, 0.875, 0.1257], ["Si", 0.0022, 0.9947, 0.0829], ["Si", 0.2486, 0.2568, 0.0828], ["Si", 0.9975, 0.5022, 0.0811], ["Si", 0.2534, 0.7483, 0.0832], ["Si", 0.492, 0.0044, 0.0842], ["Si", 0.7527, 0.2486, 0.0835], ["Si", 0.5006, 0.4955, 0.0844], ["Si", 0.758, 0.7471, 0.0824], ["Si", 0.1264, 0.3812, 0.0392], ["Si", 0.3739, 0.1351, 0.0395], ["Si", 0.132, 0.873, 0.0395], ["Si", 0.369, 0.6099, 0.0428], ["Si", 0.6299, 0.3773, 0.0417], ["Si", 0.8735, 0.1171, 0.0417], ["Si", 0.6165, 0.8706, 0.0471], ["Si", 0.8852, 0.6303, 0.0339], ["Si", 0.0099, 0.2367, 0.0018], ["Si", 0.2237, 0.0342, 0.9992], ["Si", 0.0507, 0.7273, 0.9913], ["Si", 0.2438, 0.5087, 0.9918], ["Si", 0.5325, 0.23, 0.999], ["Si", 0.7188, 0.0058, 0.0044], ["Si", 0.509, 0.7271, 0.0068], ["Si", 0.7242, 0.5255, 0.9979], ["O", 0.5156, 0.796, 0.5457], ["O", 0.9167, 0.1123, 0.7924], ["O", 0.9442, 0.2906, 0.9619], ["Y", 0.457, 0.9842, 0.8373], ["O", 0.5627, 0.1874, 0.5421], ["O", 0.3436, 0.6354, 0.514], ["O", 0.5177, 0.6113, 0.7927], ["O", 0.0191, 0.0215, 0.4626], ["N", 0.3206, 0.4121, 0.6877], ["Y", 0.0752, 0.0623, 0.748], ["N", 0.4342, 0.1709, 0.8683], ["O", 0.4376, 0.0411, 0.6168], ["Y", 0.1917, 0.4863, 0.8968], ["Y", 0.4757, 0.7442, 0.4808], ["Y", 0.9823, 0.7168, 0.884], ["O", 0.8755, 0.8703, 0.4281], ["O", 0.6274, 0.9114, 0.7055], ["N", 0.165, 0.6344, 0.9719], ["Y", 0.2197, 0.9657, 0.4825], ["Y", 0.5589, 0.4279, 0.8236], ["O", 0.7593, 0.3223, 0.6987], ["Y", 0.7763, 0.5384, 0.6952], ["N", 0.6939, 0.8907, 0.622], ["O", 0.3662, 0.4771, 0.5878], ["O", 0.9798, 0.518, 0.8911], ["O", 0.7931, 0.5803, 0.6245], ["O", 0.6567, 0.3663, 0.8812], ["Y", 0.91, 0.8443, 0.4989], ["Y", 0.2169, 0.0091, 0.6122], ["Y", 0.4942, 0.8652, 0.656], ["O", 0.9949, 0.744, 0.8194], ["O", 0.0129, 0.9996, 0.6208], ["O", 0.4116, 0.7516, 0.7109], ["O", 0.2848, 0.8235, 0.6304], ["Y", 0.5118, 0.3847, 0.5528], ["Y", 0.2724, 0.8122, 0.9328], ["N", 0.3084, 0.4302, 0.9521], ["Y", 0.724, 0.1678, 0.5038], ["O", 0.2717, 0.9997, 0.5457], ["O", 0.5071, 0.6787, 0.6228], ["Y", 0.5948, 0.7695, 0.7537], ["O", 0.6762, 0.2757, 0.7789], ["O", 0.0226, 0.8122, 0.9497], ["Y", 0.153, 0.6069, 0.5055], ["O", 0.0067, 0.7458, 0.6714], ["Y", 0.4073, 0.6772, 0.8491], ["Y", 0.7936, 0.9815, 0.8389], ["O", 0.5732, 0.645, 0.8895], ["Y", 0.8728, 0.3004, 0.7531], ["O", 0.5718, 0.5285, 0.7069], ["Y", 0.8221, 0.8634, 0.6829], ["O", 0.9639, 0.4859, 0.4656], ["O", 0.0944, 0.8633, 0.7522], ["Y", 0.5187, 0.4762, 0.9229], ["Y", 0.9215, 0.9886, 0.9288], ["O", 0.6322, 0.951, 0.7916], ["Y", 0.6167, 0.8209, 0.9159], ["O", 0.4191, 0.8525, 0.8876], ["Y", 0.3454, 0.6896, 0.5801], ["Y", 0.7941, 0.3864, 0.5939], ["N", 0.3877, 0.4692, 0.8632], ["Y", 0.6056, 0.1605, 0.6342], ["O", 0.8126, 0.1811, 0.6139], ["O", 0.6782, 0.502, 0.5416], ["O", 0.7531, 0.931, 0.9627], ["Y", 0.6766, 0.7145, 0.5854], ["O", 0.63, 0.1181, 0.9857], ["O", 0.8153, 0.0052, 0.5224], ["Y", 0.7545, 0.4975, 0.4804], ["Y", 0.0214, 0.2969, 0.4892], ["O", 0.5558, 0.534, 0.4579], ["Y", 0.6222, 0.1737, 0.9011], ["O", 0.8735, 0.7714, 0.5634], ["O", 0.7911, 0.3058, 0.4529], ["O", 0.2786, 0.0089, 0.9528], ["O", 0.1819, 0.2143, 0.6266], ["O", 0.1784, 0.618, 0.731], ["Y", 0.3719, 0.5612, 0.7409], ["N", 0.6369, 0.1261, 0.4402], ["O", 0.1332, 0.3978, 0.5284], ["Y", 0.9752, 0.1681, 0.6564], ["O", 0.6136, 0.6297, 0.9864], ["Y", 0.205, 0.8054, 0.6974], ["N", 0.4612, 0.9662, 0.4768], ["O", 0.8666, 0.0537, 0.7047], ["N", 0.9359, 0.4853, 0.7375], ["O", 0.2042, 0.7038, 0.8778], ["O", 0.8205, 0.8418, 0.8885], ["Y", 0.3097, 0.2005, 0.6844], ["Y", 0.1027, 0.4502, 0.699], ["Y", 0.0429, 0.1422, 0.8501], ["O", 0.1488, 0.6146, 0.5774], ["O", 0.2055, 0.0208, 0.689], ["N", 0.1963, 0.0876, 0.8036], ["O", 0.0606, 0.2498, 0.7141], ["Y", 0.9841, 0.6594, 0.6128], ["O", 0.6242, 0.9865, 0.8757], ["Y", 0.1772, 0.4022, 0.5938], ["O", 0.4547, 0.7898, 0.9653], ["Y", 0.4713, 0.0012, 0.5467], ["Y", 0.8431, 0.9822, 0.5879], ["N", 0.1697, 0.2839, 0.8783], ["Y", 0.3072, 0.2677, 0.8258], ["Y", 0.8593, 0.3696, 0.9091], ["O", 0.1085, 0.1278, 0.9838], ["O", 0.099, 0.8066, 0.5054], ["O", 0.0544, 0.9534, 0.8748], ["Y", 0.4746, 0.4908, 0.6472], ["O", 0.7561, 0.7083, 0.4663], ["N", 0.5958, 0.3564, 0.6126], ["Y", 0.9767, 0.6828, 0.7566], ["O", 0.3748, 0.3707, 0.4374], ["O", 0.2003, 0.1996, 0.4618], ["Y", 0.6751, 0.0739, 0.739], ["O", 0.4192, 0.3736, 0.7758], ["Y", 0.3077, 0.2167, 0.9248], ["Y", 0.5624, 0.334, 0.7276], ["O", 0.8575, 0.3099, 0.5306], ["N", 0.7841, 0.7202, 0.73], ["O", 0.3015, 0.8025, 0.4488], ["N", 0.1334, 0.623, 0.4339], ["N", 0.8441, 0.1397, 0.886], ["O", 0.5047, 0.2706, 0.951], ["N", 0.5181, 0.1609, 0.6968], ["Y", 0.1641, 0.8686, 0.8187], ["O", 0.0128, 0.4437, 0.6329], ["O", 0.7366, 0.4655, 0.9527], ["O", 0.3563, 0.828, 0.8057]]}, "structure_after_r2scan": {"lattice_angstrom": [[10.88, 0.0, 0.0], [0.0, 10.88, 0.0], [0.0, 0.0, 32.457]], "sites_fractional": [["Si", 0.9777, 0.9842, 0.4166], ["Si", 0.2709, 0.2667, 0.423], ["Si", 0.0233, 0.5293, 0.4195], ["Si", 0.2296, 0.7284, 0.4135], ["Si", 0.5211, 0.0243, 0.4322], ["Si", 0.7226, 0.2306, 0.4144], ["Si", 0.4769, 0.4729, 0.4196], ["Si", 0.7715, 0.7641, 0.4177], ["Si", 0.1241, 0.3723, 0.3809], ["Si", 0.3804, 0.121, 0.3829], ["Si", 0.1227, 0.8768, 0.3755], ["Si", 0.3754, 0.6188, 0.3764], ["Si", 0.615, 0.3718, 0.375], ["Si", 0.8713, 0.1264, 0.3759], ["Si", 0.6149, 0.8763, 0.3838], ["Si", 0.8746, 0.6213, 0.3763], ["Si", 0.0014, 0.2505, 0.3359], ["Si", 0.2534, 0.0036, 0.3366], ["Si", 0.9981, 0.75, 0.3342], ["Si", 0.2467, 0.4958, 0.3355], ["Si", 0.4932, 0.2434, 0.3349], ["Si", 0.7444, 0.9943, 0.3366], ["Si", 0.5013, 0.7495, 0.3367], ["Si", 0.7464, 0.4972, 0.3352], ["Si", 0.125, 0.125, 0.2933], ["Si", 0.375, 0.375, 0.2933], ["Si", 0.125, 0.625, 0.2933], ["Si", 0.375, 0.875, 0.2933], ["Si", 0.625, 0.125, 0.2933], ["Si", 0.875, 0.375, 0.2933], ["Si", 0.625, 0.625, 0.2933], ["Si", 0.875, 0.875, 0.2933], ["Si", 0.0, 0.0, 0.2514], ["Si", 0.25, 0.25, 0.2514], ["Si", 0.0, 0.5, 0.2514], ["Si", 0.25, 0.75, 0.2514], ["Si", 0.5, 0.0, 0.2514], ["Si", 0.75, 0.25, 0.2514], ["Si", 0.5, 0.5, 0.2514], ["Si", 0.75, 0.75, 0.2514], ["Si", 0.125, 0.375, 0.2095], ["Si", 0.375, 0.125, 0.2095], ["Si", 0.125, 0.875, 0.2095], ["Si", 0.375, 0.625, 0.2095], ["Si", 0.625, 0.375, 0.2095], ["Si", 0.875, 0.125, 0.2095], ["Si", 0.625, 0.875, 0.2095], ["Si", 0.875, 0.625, 0.2095], ["Si", 0.0, 0.25, 0.1676], ["Si", 0.25, 0.0, 0.1676], ["Si", 0.0, 0.75, 0.1676], ["Si", 0.25, 0.5, 0.1676], ["Si", 0.5, 0.25, 0.1676], ["Si", 0.75, 0.0, 0.1676], ["Si", 0.5, 0.75, 0.1676], ["Si", 0.75, 0.5, 0.1676], ["Si", 0.125, 0.125, 0.1257], ["Si", 0.375, 0.375, 0.1257], ["Si", 0.125, 0.625, 0.1257], ["Si", 0.375, 0.875, 0.1257], ["Si", 0.625, 0.125, 0.1257], ["Si", 0.875, 0.375, 0.1257], ["Si", 0.625, 0.625, 0.1257], ["Si", 0.875, 0.875, 0.1257], ["Si", 0.0018, 0.9956, 0.0831], ["Si", 0.2486, 0.2572, 0.083], ["Si", 0.9979, 0.5022, 0.0813], ["Si", 0.2531, 0.7488, 0.0833], ["Si", 0.4935, 0.0031, 0.0844], ["Si", 0.7527, 0.2483, 0.0836], ["Si", 0.5005, 0.496, 0.0847], ["Si", 0.7582, 0.7467, 0.0825], ["Si", 0.1281, 0.383, 0.0392], ["Si", 0.3744, 0.1347, 0.0403], ["Si", 0.1312, 0.8739, 0.0395], ["Si", 0.3697, 0.611, 0.0429], ["Si", 0.6292, 0.3768, 0.0421], ["Si", 0.8742, 0.1183, 0.0416], ["Si", 0.618, 0.87, 0.0468], ["Si", 0.8849, 0.6308, 0.0338], ["Si", 0.0117, 0.238, 0.0023], ["Si", 0.2246, 0.0348, 0.9998], ["Si", 0.0506, 0.7301, 0.9914], ["Si", 0.2451, 0.5113, 0.9919], ["Si", 0.5313, 0.2302, 0.9997], ["Si", 0.7202, 0.0063, 0.0045], ["Si", 0.5109, 0.7263, 0.0068], ["Si", 0.7241, 0.5233, 0.9986], ["O", 0.5183, 0.7987, 0.5457], ["O", 0.9184, 0.1153, 0.7919], ["O", 0.9487, 0.2912, 0.9618], ["Y", 0.4572, 0.9863, 0.8364], ["O", 0.5657, 0.1901, 0.5427], ["O", 0.3447, 0.64, 0.5144], ["O", 0.5196, 0.6159, 0.793], ["O", 0.0193, 0.0227, 0.4635], ["N", 0.3222, 0.4165, 0.688], ["Y", 0.0778, 0.0666, 0.7474], ["N", 0.4329, 0.1716, 0.8687], ["O", 0.4383, 0.0439, 0.6167], ["Y", 0.1925, 0.4868, 0.8962], ["Y", 0.4775, 0.747, 0.4805], ["Y", 0.984, 0.7185, 0.8836], ["O", 0.8764, 0.8723, 0.4288], ["O", 0.6295, 0.9141, 0.7052], ["N", 0.1645, 0.6369, 0.9735], ["Y", 0.219, 0.9644, 0.4827], ["Y", 0.561, 0.4328, 0.8234], ["O", 0.761, 0.3272, 0.6983], ["Y", 0.7794, 0.5414, 0.6947], ["N", 0.6963, 0.8935, 0.6226], ["O", 0.3674, 0.4801, 0.5877], ["O", 0.9806, 0.5198, 0.8913], ["O", 0.7945, 0.583, 0.6242], ["O", 0.6554, 0.3676, 0.8812], ["Y", 0.9093, 0.8468, 0.4994], ["Y", 0.2195, 0.0113, 0.6122], ["Y", 0.4963, 0.8687, 0.6555], ["O", 0.9989, 0.7455, 0.819], ["O", 0.0141, 0.004, 0.6211], ["O", 0.4136, 0.7538, 0.7108], ["O", 0.2866, 0.8259, 0.6312], ["Y", 0.5123, 0.3871, 0.5524], ["Y", 0.2744, 0.8137, 0.933], ["N", 0.3095, 0.4349, 0.9518], ["Y", 0.7257, 0.1698, 0.5035], ["O", 0.2735, 0.9948, 0.5461], ["O", 0.5089, 0.6821, 0.6225], ["Y", 0.5958, 0.7721, 0.753], ["O", 0.6791, 0.2798, 0.7786], ["O", 0.0213, 0.8133, 0.9494], ["Y", 0.154, 0.6095, 0.5057], ["O", 0.0084, 0.7457, 0.6716], ["Y", 0.4074, 0.6792, 0.8492], ["Y", 0.7942, 0.9856, 0.838], ["O", 0.5718, 0.6467, 0.8899], ["Y", 0.8742, 0.3023, 0.752], ["O", 0.5745, 0.5321, 0.7066], ["Y", 0.8248, 0.8671, 0.6829], ["O", 0.9625, 0.4896, 0.4657], ["O", 0.095, 0.8677, 0.7518], ["Y", 0.5172, 0.476, 0.9224], ["Y", 0.9215, 0.9907, 0.9281], ["O", 0.6324, 0.9542, 0.7909], ["Y", 0.6165, 0.824, 0.9151], ["O", 0.4206, 0.8555, 0.8876], ["Y", 0.3462, 0.6938, 0.58], ["Y", 0.7928, 0.3884, 0.5929], ["N", 0.3885, 0.471, 0.863], ["Y", 0.6055, 0.1633, 0.6335], ["O", 0.8126, 0.184, 0.6141], ["O", 0.6802, 0.4998, 0.5412], ["O", 0.7519, 0.9348, 0.9618], ["Y", 0.6784, 0.7188, 0.5852], ["O", 0.6294, 0.1183, 0.9873], ["O", 0.8105, 0.0047, 0.5231], ["Y", 0.7532, 0.5009, 0.4792], ["Y", 0.0211, 0.3015, 0.4883], ["O", 0.5542, 0.534, 0.4585], ["Y", 0.6214, 0.1754, 0.9007], ["O", 0.8748, 0.7745, 0.5642], ["O", 0.7885, 0.3087, 0.4532], ["O", 0.2791, 0.0094, 0.9533], ["O", 0.1848, 0.2175, 0.6261], ["O", 0.1811, 0.6215, 0.7314], ["Y", 0.3743, 0.5635, 0.7407], ["N", 0.6364, 0.1276, 0.4408], ["O", 0.1313, 0.4025, 0.5284], ["Y", 0.9768, 0.1728, 0.6558], ["O", 0.6141, 0.6274, 0.9872], ["Y", 0.2082, 0.8091, 0.6977], ["N", 0.4623, 0.9678, 0.4771], ["O", 0.8675, 0.0586, 0.7042], ["N", 0.9376, 0.4879, 0.7381], ["O", 0.2052, 0.7043, 0.8785], ["O", 0.8214, 0.8452, 0.8874], ["Y", 0.3114, 0.2047, 0.6838], ["Y", 0.1049, 0.4543, 0.6988], ["Y", 0.0435, 0.1452, 0.8496], ["O", 0.1506, 0.6165, 0.5782], ["O", 0.2077, 0.0246, 0.689], ["N", 0.1976, 0.0906, 0.8033], ["O", 0.0633, 0.2535, 0.7136], ["Y", 0.9852, 0.6614, 0.6126], ["O", 0.6245, 0.9892, 0.8746], ["Y", 0.178, 0.4059, 0.593], ["O", 0.4559, 0.7878, 0.965], ["Y", 0.473, 0.003, 0.5451], ["Y", 0.8441, 0.9857, 0.588], ["N", 0.1708, 0.2842, 0.8784], ["Y", 0.3092, 0.2698, 0.826], ["Y", 0.861, 0.3696, 0.9092], ["O", 0.1115, 0.1301, 0.9851], ["O", 0.0981, 0.8082, 0.5065], ["O", 0.055, 0.9567, 0.8744], ["Y", 0.4757, 0.4948, 0.647], ["O", 0.7532, 0.7115, 0.4662], ["N", 0.5946, 0.3595, 0.6127], ["Y", 0.9791, 0.6862, 0.756], ["O", 0.3746, 0.3726, 0.4378], ["O", 0.2011, 0.2044, 0.4624], ["Y", 0.6765, 0.0762, 0.7382], ["O", 0.4226, 0.3757, 0.7762], ["Y", 0.3068, 0.2169, 0.9252], ["Y", 0.5654, 0.3379, 0.7274], ["O", 0.8613, 0.3075, 0.5314], ["N", 0.786, 0.7234, 0.7299], ["O", 0.3017, 0.8031, 0.4499], ["N", 0.1341, 0.6249, 0.4349], ["N", 0.8449, 0.143, 0.8857], ["O", 0.5026, 0.2692, 0.9515], ["N", 0.5189, 0.165, 0.6966], ["Y", 0.1639, 0.8732, 0.8181], ["O", 0.0162, 0.4471, 0.6335], ["O", 0.7375, 0.4617, 0.9535], ["O", 0.3551, 0.8301, 0.8061]]}, "definitions": "The barrier for holes is the channel's valence edge less the insulator's, and that for electrons is the insulator's conduction edge less the channel's. By our own rule, the glass's valence edge passes over one filled level for every 20 anions, which in oxides usually puts it 0.2 to 0.7 eV under the highest, and with nitrogen can put it further. Its conduction edge passes over up to as many empty levels that are spread over fewer than ten atoms.", "run_times": ["r²SCAN and HSE06 on the channel's crystal in our DFT code (8 atoms): 26 s on 16 vCPUs (Intel Xeon).", "melt, quench and vibrations of the glass with PET-MAD, 6 runs (97 atoms): 2,168 to 2,797 s each on 4 vCPUs (AMD EPYC).", "r²SCAN relaxation of the glass in our DFT code, 6 runs (97 atoms): 116 to 589 s each on 16 vCPUs (AMD EPYC, Intel Xeon).", "levels of the glass in our DFT code, once with HSE06 and twice with dielectric-dependent PBE0, 6 runs (97 atoms): 223 to 347 s each on 16 vCPUs (AMD EPYC).", "melt and quench of the insulator on the channel with PET-MAD, 10 runs (216 atoms): 533 to 1,478 s each on 16 vCPUs (AMD EPYC, Intel Xeon).", "r²SCAN relaxation of the stack in our DFT code, 10 runs (216 atoms): 101 to 338 s each on 16 vCPUs (AMD EPYC, Intel Xeon)."]}